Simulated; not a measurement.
{"formula": "MgRh6As4", "space_group": "P-6m2", "property": "phonon-limited electrical resistivity", "method": {"name": "Harmonic phonons and their coupling to the electrons by linear response in r²SCAN, without spin–orbit coupling, and then the Boltzmann equation, whose result our own script scales to the converged plasma energy", "program": "dft", "known_error": "In our tests it gave 0.35 to 1.6 times the measured resistivities of 37 compounds, and typically 0.85 times."}, "notes": ["The mesh of phonons stands for a supercell 15 Å wide. The electrons' smearing of 0.4 eV, with which the phonons were calculated, can hide a weak charge-density wave. For the sums over the Fermi surface, the phonons and their coupling were interpolated onto a much denser mesh.", "The resistivity that is given without an axis is the inverse of the conductivity's mean over directions, the mean free path is a mean too, and the plasma energy a root mean square.", "The mean free path isn't scaled to the converged plasma energy, and its convergence with the mesh for the Fermi surface wasn't checked. With an eighth of the points on the mesh for the Fermi surface, the resistivity comes out within 1%, and the wire's differs by under 1%. The full mesh's density of states is within 3% of the converged one. The phonons' own mesh wasn't refined.", "In our tests on 20 superconductors, λ in r²SCAN was typically 1.5 times the value inferred from experiment."], "caution": "Some of these results are doubtful; see the notes after them.", "values": {"resistivity_300K_microohm_cm": 78, "resistivity_by_axis_300K_microohm_cm": {"a": 79, "c": 76}, "resistivity_rise_300K_percent_per_K": 0.36, "resistivity_77K_microohm_cm": 13, "resistivity_of_8nm_wire_along_best_of_three_axes_300K_microohm_cm": 99, "current_weighted_mean_free_path_300K_nm": 3.0, "drude_lifetime_300K_fs": 8.5, "electronic_thermal_conductivity_by_wiedemann_franz_300K_W_per_m_K": 9.4, "plasma_energy_eV": 2.7, "plasma_energy_by_axis_eV": {"a": 2.7, "c": 2.8}, "root_mean_square_fermi_speed_1e6_m_per_s": 0.33, "states_of_both_spins_at_fermi_level_per_eV_per_atom": 0.4, "electron_phonon_coupling_lambda": 0.46, "transport_electron_phonon_coupling": 0.49, "phonon_energy_below_which_half_of_the_transport_coupling_lies_meV": 15, "phonon_energy_below_which_half_of_the_resistivity_at_77K_lies_meV": 13}, "structure": {"cell": {"a": 7.288, "c": 3.626}, "sites": [["Mg", "1a", 0, 0, 0], ["Rh", "3j", 0.5346, 0.4654, 0], ["Rh", "3k", 0.1937, 0.8063, 0.5], ["As", "1c", "1/3", "2/3", 0], ["As", "3k", 0.8134, 0.1866, 0.5]], "relaxed_in": "r²SCAN", "starting_structure": "a measured one from the Crystallography Open Database"}, "ground_state": {"method": "r²SCAN", "program": "dft", "energy_above_hull_meV_per_atom": 24, "magnetic_order": "none"}, "notes_on_the_results": {"notes": ["The density of states is averaged over much less than 0.1 eV, and a mean over that range differs from it.", "In μΩ cm, the resistivity is 1207 times the transport coupling, λ_tr, over the square of the plasma energy in eV, times 0.96 for how fully 300 K excites the phonons, and times 1.01 for the rest: the current favours the states that scatter least, and the bands change within kT of the Fermi level. The rise with temperature and the value at 77 K are by Ziman's formula, which at 77 K lay 10 to 80% above the full Boltzmann equation in our tests.", "The wire is a square one along c, the best of three directions at right angles, whose walls scatter every electron diffusely. Wires in other directions may differ: in our two tests on cubic metals, they gave up to 7% more in NiAl, and about twice as much in ReO₃."]}, "run_times": {"this_property": ["r²SCAN single point, 2 runs (11 atoms): 11 s (112 k-points) and 37 s (686 k-points) on 4 vCPUs (Intel Xeon).", "r²SCAN relaxation (11 atoms, 250 k-points, 3 steps): 29 s on 4 vCPUs (Intel Xeon).", "r²SCAN DFPT electron–phonon coupling with its ground state, Boltzmann resistivity and Eliashberg equations (11 atoms, 128 k-points, 16-point q-mesh, 3,456-point fine k- and q-mesh): 19 min on 60 vCPUs (Intel Xeon).", "Together these used 19 vCPU-hours."]}}